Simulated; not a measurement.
{"formula": "MgHgCl2", "space_group": "R-3m", "property": "band gap", "method": {"name": "HSE06, without phonons or spin–orbit coupling, but for the values that name the coupling", "program": "dft", "known_error": "In our tests on 150 semiconductors to which it gave 1 to 4 eV, HSE06 missed the measured gap by 0.3 eV on average, and was up to about 1 eV too narrow in ionic ones."}, "notes": ["HSE06's band edges were sought on its k-mesh, at points where the ground state's bands lie at or near their edges, and where its own levels pointed to a narrower gap. So a place that symmetry doesn't fix is usually taken from those bands, and is only rough.", "The change that spin–orbit coupling makes to the gap is from HSE06 made self-consistent with it.", "In our tests on 16 gaps under 4 eV, HSE06 with the coupling was 0.2 eV narrower than measured on average, and it can be 1 eV narrower in an ionic crystal.", "Coordinates of k are in the reciprocal axes of the conventional cell."], "structure": {"cell": {"a": 3.572, "c": 29.821}, "sites": [["Mg", "3a", 0, 0, 0], ["Hg", "3b", 0, 0, 0.5], ["Cl", "6c", 0, 0, 0.3798]], "relaxed_in": "r²SCAN+rVV10", "starting_structure": "a calculated one from the Alexandria database"}, "values": {"band_gap_eV": 2.0, "gap_type": "indirect", "valence_top_at": "near k = (0.33, 0.33, 0)", "conduction_bottom_at": "zone-boundary point k = (0.5, 0, 0.5)", "least_direct_gap_eV": 2.56, "least_direct_gap_at": "zone-boundary point k = (0.5, 0, 0.5)", "band_gap_with_spin_orbit_eV": 1.89, "least_direct_gap_with_spin_orbit_eV": 2.43}, "ground_state": {"method": "r²SCAN+rVV10", "program": "dft", "energy_above_hull_meV_per_atom": 90, "band_gap_eV": 1.92, "band_gap_with_spin_orbit_eV": 1.79, "magnetic_order": "none"}, "run_times": {"this_property": ["HSE06 single point with band energies, 2 runs (4 atoms): 6 s (49 k-points, bands at 3 k-points) and 14 s (100 k-points, bands at 4 k-points) on 16 vCPUs (Intel Xeon).", "HSE06+SOC single point with band energies (4 atoms, 49 k-points, bands at 3 k-points): 70 s on 16 vCPUs (Intel Xeon).", "Together these used 24 vCPU-minutes."]}}